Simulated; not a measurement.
{"formula": "BaHfH6", "space_group": "P2/c", "property": "spin–orbit splittings at the band edges", "method": {"name": "r²SCAN with spin–orbit coupling", "program": "dft", "known_error": "In our tests on 11 semiconductors with no atom heavier than tellurium, r²SCAN's split-off energies were typically 5% under the measured ones (in Carrier and Wei, arXiv:cond-mat/0403409), while its gaps are usually too narrow, and its spin splittings have had only one test against measurement (Sakano et al., arXiv:1205.3005)."}, "notes": ["The bands, and so the gap, were made self-consistent with spin–orbit coupling, with no atom moved.", "The crystal has an inversion, which with time reversal keeps every level twofold, so no band's spins are split.", "Coordinates of k are in the reciprocal axes of the conventional cell.", "The remaining notes are on the crystal's structure and ground state.", "The gap in r²SCAN is typically 20 to 30% too narrow, by our tests."], "structure": {"cell": {"a": 6.761, "b": 4.352, "c": 6.878, "beta": 116.86}, "sites": [["Ba", "2e", 0, 0.1351, 0.25], ["Hf", "2f", 0.5, 0.51, 0.25], ["H", "4g", 0.1905, 0.3541, 0.6613], ["H", "4g", 0.3154, 0.1595, 0.1143], ["H", "4g", 0.3935, 0.3232, 0.4491]], "relaxed_in": "r²SCAN", "starting_structure": "a guess, made by putting other elements into another crystal's structure, and relaxing or resizing it with learned potentials"}, "values": {"r²SCAN_gap_without_the_coupling_eV": 3.02, "r²SCAN_gap_with_the_coupling_eV": 3.01, "valence_top_at": "near k = (0.63, 0.5, −0.34)", "conduction_bottom_at": "near k = (0.33, 0, −0.38)", "valence_spin_splitting_meV": 0, "valence_spin_splitting_coefficient_α_eV_Å": 0, "conduction_spin_splitting_meV": 0, "conduction_spin_splitting_coefficient_α_eV_Å": 0}, "ground_state": {"method": "r²SCAN", "program": "dft", "energy_above_hull_meV_per_atom": 0, "magnetic_order": "none"}, "notes_on_the_results": {"notes": ["Without the coupling, neither edge is a threefold level that lies clear of the other bands, so no split-off energy is given."]}, "run_times": {"this_property": ["r²SCAN+SOC single point with band energies (16 atoms, 48 k-points, with a search for the band edges over many further k-points): 15 s on 16 vCPUs (Intel Xeon)."]}}